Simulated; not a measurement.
{"formula": "Tl2Ba4Cu2HgO10", "space_group": "I4/mmm", "property": "magnetic ground state among collinear orders", "method": {"name": "r²SCAN", "program": "dft", "known_error": "On oxides and halides that come out as metals without a U in our tests, it told rightly whether a magnet has a net moment or is an antiferromagnet in 25 of 44, and gave moments to 32 of 38 that have no magnetic order. Its competing phases and elements may have used one too. Put on one zero, their energies agreed within 0.13 meV per atom in nine of ten, but about one magnetic run in fifty ended in another state."}, "notes": ["The moments are spins alone, and a site's is that within a sphere whose radius is about 0.4 of its atom's shortest bond.", "The values with spin–orbit coupling rest on a further run, with no atom moved and the spins started along c. All the others leave it out.", "Without a U, r²SCAN can turn an insulating oxide or halide with moments into a metal.", "r²SCAN can give a metal moments that are too large, or that the real one lacks, and can choose the wrong order."], "caution": "Some of these results are doubtful; see the notes after them.", "values": {"magnetic_order": "antiferromagnetic", "kind_of_order_is_decided_in_this_method": true, "net_moment_μB_per_formula_unit": 0.0, "site_moments_μB": {"Cu": [0.47, -0.47]}, "with_spin_orbit": {"sizes_of_spin_moments_μB": {"Cu": 0.47}}, "without_it_on_the_same_k_points": {"sizes_of_spin_moments_μB": {"Cu": 0.47}}, "list_of_orders": [{"order": "the ground state's order (spins opposed in all of the Cu–Cu pairs at 3.87 Å and all at 9.70 Å)", "energy_meV_per_magnetic_atom": -30}, {"order": "spins opposed in all of the Cu–Cu pairs at 3.87 Å and none at 9.70 Å", "energy_meV_per_magnetic_atom": -30}, {"order": "spins opposed in none of the Cu–Cu pairs at 3.87 Å and all at 9.70 Å (0.2 μB on Cu)", "energy_meV_per_magnetic_atom": -4.5}, {"order": "no moments", "energy_meV_per_magnetic_atom": 0}]}, "structure": {"cell": {"a": 3.876, "c": 42.818}, "sites": [["Tl", "4e", 0, 0, 0.2237], ["Ba", "4e", 0, 0, 0.343], ["Ba", "4e", 0, 0, 0.4315], ["Cu", "4e", 0, 0, 0.1129], ["Hg", "2a", 0, 0, 0], ["O", "4e", 0, 0, 0.0461], ["O", "4e", 0, 0, 0.1772], ["O", "4e", 0, 0, 0.2713], ["O", "8g", 0, 0.5, 0.1126]], "relaxed_in": "r²SCAN", "starting_structure": "a calculated one from the Materials Project"}, "ground_state": {"method": "r²SCAN", "program": "dft", "energy_above_hull_meV_per_atom": 0}, "notes_on_the_results": {"notes": ["By their coarse meshes of k-points, the list's energies can be several meV off.", "Spins are opposed in all of the Cu–Cu pairs at 3.88 Å and in none at 5.48 Å. The pairs that O bridges at over 140° are Cu–O–Cu at 3.88 Å (179°), all opposed.", "This is the lowest state found from ten collinear starts. The list's distances and energies, per Cu, are from rougher runs with fewer k-points, on the structure relaxed from parallel spins. With the two compared states relaxed and with the full k-points, this state lies 42 meV per Cu below the state without moments."]}}